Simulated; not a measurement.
{"formula": "Sc2RhPuO8", "space_group": "Cmmm", "property": "Bader charges", "method": {"name": "r²SCAN+U (U = 1 eV on Pu), with Bader's analysis of the density", "program": "our DFT code", "known_error": "In our tests on over 100 crystals, our DFT code's and VASP's mean charges of an element differed by 0.01 e in the median, and by about 0.3 e at most, in perchlorates, where our DFT code's match a calculation with all the electrons."}, "notes": ["Sites are numbered by element in the order of the structure's list, and are given only where an element's atoms differ by 0.05 e or more.", "A Bader charge is not an oxidation state: in a salt it's usually smaller, and in an alloy it also counts how the atoms share the space.", "Our own script averages the atoms' charges, and gives any maximum of the density on a bond between two like atoms of a non-metal or metalloid to those atoms.", "The values leave out spin–orbit coupling.", "The remaining notes are on the crystal's structure and ground state.", "The magnetic orders were compared without spin–orbit coupling, which is strong on Rh, and can change which is lowest.", "r²SCAN+U can choose the wrong magnetic order, or give one to a crystal that really has none."], "caution": "The crystal's structure or ground state is in some doubt; see the notes after the results.", "structure": {"cell": {"a": 6.67, "b": 6.867, "c": 6.39}, "sites": [["Sc", "4k", 0, 0, 0.2389], ["Rh", "2b", 0.5, 0, 0], ["Pu", "2c", 0.5, 0, 0.5], ["O", "4g", 0.208, 0, 0], ["O", "4h", 0.1951, 0, 0.5], ["O", "8n", 0, 0.3099, 0.2392]], "relaxed_in": "r²SCAN+U (U = 1 eV on Pu)", "starting_structure": "a calculated one from the Alexandria database"}, "values": {"mean_charges_e": {"Sc": 2.13, "Rh": 1.74, "Pu": 2.69, "O": -1.09}, "charges_of_unlike_sites_e": {"O1": -1.1, "O2": -1.17, "O3": -1.03}, "mean_basin_volumes_Å3": {"Sc": 8.4, "Rh": 10.9, "Pu": 14.2, "O": 13.1}}, "ground_state": {"method": "r²SCAN+U", "program": "our DFT code", "energy_above_hull_meV_per_atom": 123, "magnetic_order": "antiferromagnetic"}, "notes_on_the_results": {"notes": ["The remaining notes are on the crystal's structure and ground state.", "The ground state's moments on plutonium are the spins alone, without the orbital moments that spin–orbit coupling brings. The real moments on plutonium, and their order, may be quite different, or they may vanish.", "An order of the f orbitals strains the crystal by up to 0.3% and shifts atoms by up to 0.01 Å, which is averaged out in the structure that is given.", "The crystal has moments on Rh, which has no U, and in our tests on such compounds so narrow a gap in r²SCAN+U was typically a seventh of HSE06's."]}, "run_times": {"this_property": ["Our DFT code, r²SCAN+U single point with Bader charges (24 atoms, 320 k-points, spin-polarised): 4.3 min on 16 vCPUs (Intel Xeon)."]}}